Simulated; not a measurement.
{"formula": "CsSnPS4", "space_group": "Pnma", "property": "phonon spectrum", "method": {"name": "harmonic phonons by finite displacements in r²SCAN+rVV10", "program": "Our DFT code for the forces and phonopy 4.13 for the interpolation, with our own scripts for the force constants and sums", "known_error": "In our tests of r²SCAN, 11 of 136 crystals with a measured structure had an imaginary mode, and in 7 crystals whose lowest mode was at 20i to 73i cm⁻¹, VASP's lay within 9 cm⁻¹ of it."}, "notes": ["The force constants are from frozen waves at 8 distinct wavevectors, on a superlattice that is at least 12 Å across.", "The LO–TO splitting is from Born charges and ε∞ found by perturbation theory in our DFT code with r²SCAN.", "The optical frequencies at Γ are without the shift of the longitudinal modes.", "The zone's boundary is listed only where a wave doubles the cell.", "The dispersion's lines are in the reciprocal axes of the conventional cell, and run from Γ up to the wave that doubles the primitive cell. A point with * is interpolated, which is least sure for the lowest branches, and can make a real mode imaginary. At ζ = 0 the longitudinal modes have their shift for that direction.", "A negative frequency is an imaginary one.", "Wavevectors q are in the reciprocal axes of the conventional cell.", "The values leave out spin–orbit coupling.", "The remaining notes are on the crystal's structure and ground state.", "The gap in r²SCAN+rVV10 is typically 20 to 30% too narrow, by our tests."], "caution": "Some of these results are doubtful; see the notes after them.", "values": {"has_imaginary_modes": true, "most_imaginary_frequency_cm-1": -39, "most_imaginary_at": "Γ", "highest_frequency_cm-1": 601, "optical_frequencies_at_gamma_cm-1": [-39, -38, 7, 20, 23, 27, 27, 31, 32, 39, 42, 42, 45, 48, 50, 50, 52, 64, 69, 70, 70, 75, 83, 84, 85, 86, 88, 97, 97, 98, 100, 113, 113, 116, 125, 126, 139, 144, 145, 148, 148, 153, 153, 158, 160, 190, 191, 200, 200, 207, 207, 221, 221, 251, 251, 254, 254, 256, 256, 256, 256, 288, 292, 292, 293, 418, 418, 421, 422, 513, 513, 519, 525, 526, 526, 531, 531, 574, 580, 582, 586], "highest_longitudinal_frequency_at_gamma_cm-1": 599, "frequencies_at_zone_boundary_cm-1": {"q = (1/2, 0, 0)": [-39, -39, 4, 4, 13, 13, 21, 21, 31, 31, 32, 32, 36, 36, 44, 44, 45, 45, 52, 52, 67, 67, 70, 70, 80, 80, 86, 86, 88, 88, 98, 98, 99, 99, 113, 113, 125, 125, 140, 140, 144, 144, 148, 148, 153, 153, 161, 161, 190, 190, 200, 200, 207, 207, 221, 221, 251, 251, 254, 254, 256, 256, 256, 256, 292, 292, 293, 293, 418, 418, 422, 422, 513, 513, 525, 525, 526, 526, 531, 531, 576, 576, 587, 587], "q = (0, 0, 1/2)": [-38, -38, 7, 7, 28, 28, 29, 29, 34, 34, 35, 35, 43, 43, 52, 52, 62, 62, 63, 63, 69, 69, 73, 73, 77, 77, 78, 78, 95, 95, 96, 96, 105, 105, 109, 109, 110, 110, 126, 126, 145, 145, 145, 145, 153, 153, 171, 171, 191, 191, 202, 202, 203, 203, 212, 212, 253, 253, 254, 254, 276, 276, 280, 280, 287, 287, 292, 292, 418, 418, 421, 421, 509, 509, 518, 518, 529, 529, 533, 533, 584, 584, 601, 601], "q = (1/2, 0, 1/2)": [-38, -38, 8, 8, 29, 29, 31, 31, 34, 34, 35, 35, 43, 43, 50, 50, 62, 62, 64, 64, 69, 69, 74, 74, 76, 76, 78, 78, 95, 95, 96, 96, 104, 104, 109, 109, 111, 111, 126, 126, 145, 145, 145, 145, 153, 153, 171, 171, 191, 191, 202, 202, 203, 203, 212, 212, 253, 253, 254, 254, 276, 276, 280, 280, 287, 287, 292, 292, 418, 418, 421, 421, 509, 509, 518, 518, 529, 529, 533, 533, 584, 584, 601, 601], "q = (0, 1/2, 0)": [25, 25, 27, 27, 35, 35, 38, 38, 42, 42, 43, 43, 49, 49, 50, 50, 64, 64, 68, 68, 76, 76, 78, 78, 80, 80, 83, 83, 89, 89, 90, 90, 108, 108, 108, 108, 113, 113, 115, 115, 146, 146, 147, 147, 159, 159, 161, 161, 194, 194, 194, 194, 220, 220, 221, 221, 253, 253, 253, 253, 263, 263, 263, 263, 279, 279, 280, 280, 417, 417, 418, 418, 513, 513, 514, 514, 550, 550, 551, 551, 572, 572, 575, 575], "q = (0, 1/2, 1/2)": [26, 26, 27, 27, 29, 29, 39, 39, 51, 51, 51, 51, 60, 60, 63, 63, 64, 64, 65, 65, 68, 68, 73, 73, 80, 80, 83, 83, 85, 85, 86, 86, 104, 104, 104, 104, 116, 116, 117, 117, 147, 147, 148, 148, 163, 163, 164, 164, 196, 196, 196, 196, 212, 212, 212, 212, 263, 263, 263, 263, 273, 273, 274, 274, 280, 280, 280, 280, 417, 417, 417, 417, 513, 513, 514, 514, 544, 544, 545, 545, 580, 580, 582, 582], "q = (1/2, 1/2, 0)": [26, 26, 26, 26, 37, 37, 37, 37, 43, 43, 43, 43, 50, 50, 50, 50, 65, 65, 65, 65, 78, 78, 78, 78, 82, 82, 82, 82, 89, 89, 89, 89, 108, 108, 108, 108, 114, 114, 114, 114, 147, 147, 147, 147, 160, 160, 160, 160, 194, 194, 194, 194, 220, 220, 220, 220, 253, 253, 253, 253, 263, 263, 263, 263, 280, 280, 280, 280, 417, 417, 417, 417, 514, 514, 514, 514, 550, 550, 550, 550, 573, 573, 573, 573], "q = (1/2, 1/2, 1/2)": [26, 26, 26, 26, 34, 34, 34, 34, 51, 51, 51, 51, 61, 61, 61, 61, 65, 65, 65, 65, 70, 70, 70, 70, 82, 82, 82, 82, 86, 86, 86, 86, 104, 104, 104, 104, 117, 117, 117, 117, 147, 147, 147, 147, 164, 164, 164, 164, 196, 196, 196, 196, 212, 212, 212, 212, 263, 263, 263, 263, 274, 274, 274, 274, 280, 280, 280, 280, 417, 417, 417, 417, 514, 514, 514, 514, 544, 544, 544, 544, 581, 581, 581, 581]}, "dispersion_cm-1": {"(ζ, 0, 0)": {"ζ = 0": [-39, -38, 0, 0, 0, 7, 20, 23, 27, 27, 31, 32, 39, 41, 42, 45, 48, 50, 50, 52, 64, 69, 70, 70, 75, 83, 85, 86, 88, 88, 97, 98, 99, 100, 113, 113, 125, 126, 139, 142, 144, 145, 148, 148, 153, 153, 160, 162, 190, 191, 200, 200, 207, 207, 221, 221, 251, 251, 254, 254, 256, 256, 256, 256, 292, 292, 293, 293, 418, 418, 422, 422, 513, 513, 525, 525, 526, 526, 531, 531, 574, 580, 582, 589], "ζ = 1/4*": [-39, -38, 2, 6, 6, 14, 19, 22, 24, 30, 32, 33, 38, 40, 42, 45, 46, 47, 51, 52, 65, 68, 70, 70, 77, 82, 85, 86, 88, 88, 97, 98, 99, 99, 113, 113, 125, 125, 140, 141, 144, 145, 148, 148, 153, 153, 160, 161, 190, 191, 200, 200, 207, 207, 221, 221, 251, 251, 254, 254, 256, 256, 256, 256, 292, 292, 293, 293, 418, 418, 422, 422, 513, 513, 525, 525, 526, 526, 531, 531, 574, 578, 584, 588], "ζ = 1/2": [-39, -39, 4, 4, 13, 13, 21, 21, 31, 31, 32, 32, 36, 36, 44, 44, 45, 45, 52, 52, 67, 67, 70, 70, 80, 80, 86, 86, 88, 88, 98, 98, 99, 99, 113, 113, 125, 125, 140, 140, 144, 144, 148, 148, 153, 153, 161, 161, 190, 190, 200, 200, 207, 207, 221, 221, 251, 251, 254, 254, 256, 256, 256, 256, 292, 292, 293, 293, 418, 418, 422, 422, 513, 513, 525, 525, 526, 526, 531, 531, 576, 576, 587, 587]}, "(0, ζ, 0)": {"ζ = 0": [-39, 0, 0, 0, 7, 20, 23, 27, 27, 31, 32, 39, 41, 42, 45, 46, 48, 50, 52, 62, 64, 69, 70, 70, 75, 83, 84, 85, 86, 88, 97, 97, 99, 100, 113, 113, 116, 125, 126, 139, 144, 148, 148, 153, 153, 158, 159, 160, 190, 191, 200, 207, 207, 209, 221, 221, 251, 251, 254, 256, 256, 256, 256, 258, 288, 292, 292, 293, 418, 418, 421, 422, 513, 513, 519, 525, 526, 526, 531, 565, 574, 580, 582, 586], "ζ = 1/4*": [-2, 14, 20, 22, 24, 29, 33, 36, 39, 39, 42, 44, 46, 47, 53, 55, 57, 59, 61, 62, 64, 66, 67, 69, 75, 83, 85, 88, 90, 90, 99, 100, 104, 104, 107, 113, 114, 114, 117, 121, 141, 144, 151, 155, 157, 157, 158, 163, 192, 192, 200, 200, 212, 215, 221, 222, 254, 254, 254, 255, 256, 256, 260, 261, 283, 284, 287, 288, 417, 417, 420, 421, 513, 513, 515, 516, 537, 543, 545, 561, 573, 576, 577, 582], "ζ = 1/2": [25, 25, 27, 27, 35, 35, 38, 38, 42, 42, 43, 43, 49, 49, 50, 50, 64, 64, 68, 68, 76, 76, 78, 78, 80, 80, 83, 83, 89, 89, 90, 90, 108, 108, 108, 108, 113, 113, 115, 115, 146, 146, 147, 147, 159, 159, 161, 161, 194, 194, 194, 194, 220, 220, 221, 221, 253, 253, 253, 253, 263, 263, 263, 263, 279, 279, 280, 280, 417, 417, 418, 418, 513, 513, 514, 514, 550, 550, 551, 551, 572, 572, 575, 575]}, "(0, 0, ζ)": {"ζ = 0": [-39, -38, 0, 0, 0, 7, 20, 23, 27, 27, 32, 34, 39, 41, 42, 45, 48, 50, 50, 52, 64, 69, 70, 70, 75, 83, 84, 85, 86, 88, 97, 98, 100, 113, 113, 115, 116, 125, 126, 139, 144, 145, 148, 148, 153, 153, 158, 172, 190, 191, 200, 200, 207, 207, 221, 222, 251, 251, 254, 254, 256, 256, 256, 274, 288, 292, 292, 293, 418, 418, 421, 422, 513, 513, 519, 526, 526, 528, 531, 531, 574, 580, 586, 599], "ζ = 1/4*": [-39, -39, 7, 12, 20, 23, 28, 28, 29, 31, 36, 41, 42, 43, 46, 48, 52, 53, 55, 56, 64, 67, 70, 76, 78, 82, 83, 83, 86, 88, 97, 98, 106, 109, 111, 111, 112, 120, 123, 129, 144, 145, 145, 148, 153, 153, 166, 172, 190, 191, 201, 201, 204, 205, 216, 217, 252, 252, 254, 254, 266, 267, 274, 280, 285, 286, 293, 293, 418, 418, 421, 421, 511, 511, 519, 522, 528, 528, 532, 532, 581, 581, 596, 600], "ζ = 1/2": [-38, -38, 7, 7, 28, 28, 29, 29, 34, 34, 35, 35, 43, 43, 52, 52, 62, 62, 63, 63, 69, 69, 73, 73, 77, 77, 78, 78, 95, 95, 96, 96, 105, 105, 109, 109, 110, 110, 126, 126, 145, 145, 145, 145, 153, 153, 171, 171, 191, 191, 202, 202, 203, 203, 212, 212, 253, 253, 254, 254, 276, 276, 280, 280, 287, 287, 292, 292, 418, 418, 421, 421, 509, 509, 518, 518, 529, 529, 533, 533, 584, 584, 601, 601]}}, "density_of_states": {"bin_width_cm-1": 40, "percent_of_modes": [11, 19, 16, 8, 6, 6, 11, 4, 0, 0, 5, 0, 5, 5, 5, 0], "percent_imaginary": 0.8}, "mean_frequency_cm-1": null, "zero_point_energy_meV_per_atom": null, "vibrational_entropy_J_per_K_mol_atoms": null, "isochoric_heat_capacity_J_per_K_mol_atoms": null}, "structure": {"cell": {"a": 18.311, "b": 6.667, "c": 6.194}, "sites": [["Cs", "4c", 0.204, 0.25, 0.1156], ["Sn", "4c", 0.5009, 0.25, 0.7867], ["P", "4c", 0.4043, 0.25, 0.3093], ["S", "4c", 0.0169, 0.25, 0.1445], ["S", "4c", 0.3522, 0.25, 0.5955], ["S", "8d", 0.1217, 0.4992, 0.6351]], "relaxed_in": "r²SCAN+rVV10", "starting_structure": "a calculated one from the Materials Project"}, "ground_state": {"method": "r²SCAN+rVV10", "program": "our DFT code", "energy_above_hull_meV_per_atom": 16, "magnetic_order": "none"}, "notes_on_the_results": {"notes": ["There are imaginary modes at 4 of the 8 wavevectors that were calculated. The lowest calculated mode is 39i cm⁻¹ at Γ. It has 60% of its kinetic energy on S and 36% on Sn, and moves the atoms mostly along b. S moves furthest. So the crystal would distort at 0 K, unless zero-point motion prevents it. Heat can make such a structure stable, which harmonic phonons can't show.", "The sums over the modes don't count as values, since they need every mode to be real. With every imaginary mode, which is 0.8% of all, taken as a real one of the same size, the sums over the zone give a mean frequency of 202 cm⁻¹, a zero-point energy of 37.7 meV per atom, and at 298 K an entropy of 37.1 and a heat capacity of 22.2 J/(K·mol of atoms). The lowest gap in the spectrum runs from 172 to 190 cm⁻¹.", "The remaining notes are on the crystal's structure and ground state.", "The crystal's relaxation moved far from the starting structure."]}, "run_times": {"this_property": ["Our DFT code, r²SCAN+rVV10 single point, 110 runs: from 19 s (28 atoms, 64 k-points) to 1.9 min (56 atoms, 32 k-points) on 16 vCPUs, summing to 87 min.", "Our DFT code, r²SCAN DFPT permittivity and Born charges with their ground state (28 atoms, 18 k-points, further k-points of its own for the field's response): 93 s on 16 vCPUs (AMD EPYC).", "phonopy, phonon spectrum and thermal properties from given force constants (28 atoms): 4 s on 4 vCPUs (AMD EPYC).", "phonopy, phonon density of states from given force constants (28 atoms): 2 s on 4 vCPUs (AMD EPYC).", "phonopy, phonon dispersion from given force constants (28 atoms): 2 s on 4 vCPUs (AMD EPYC).", "Together these used 24 vCPU-hours."]}}